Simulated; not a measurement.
{"formula": "La3Cu2Ga", "space_group": "Cmmm", "property": "plasma frequency and Fermi velocity", "method": {"name": "r²SCAN", "program": "The DFT code and BoltzTraP2 26.3.1", "known_error": "In our tests on 28 metals, its plasma frequencies missed the measured ones by 13% in the median and were mostly too high, most of all in the magnets Fe and FeSn, at 1.7 and 2.6 times the measured."}, "notes": ["BoltzTraP2 interpolated the bands from 1519 irreducible k-points. The sums over the Fermi surface are at 300 K, without spin–orbit coupling. The plasma frequency is Drude's, unscreened. All electrons are taken to have one mean free path λ, which isn't calculated. Correlations that make electrons heavier are left out."], "values": {"plasma_frequency_eV": 3.48, "rms_fermi_velocity_1e5_m_per_s": 3.73, "resistivity_times_mean_free_path_1e-16_ohm_m2": 17.9, "lowest_plasma_frequency_eV": 3.23, "highest_plasma_frequency_eV": 3.59, "resistivity_times_mean_free_path_along_best_axis_1e-16_ohm_m2": 16.8, "resistivity_times_mean_free_path_along_worst_axis_1e-16_ohm_m2": 20.6}, "structure": {"cell": {"a": 5.226, "b": 15.581, "c": 3.702}, "sites": [["La", "2a", 0, 0, 0], ["La", "4i", 0, 0.3287, 0], ["Cu", "4j", 0, 0.1598, 0.5], ["Ga", "2c", 0.5, 0, 0.5]], "relaxed_in": "r²SCAN", "starting_structure": "a calculated one from the Alexandria database"}, "ground_state": {"method": "r²SCAN", "program": "dft", "energy_above_hull_meV_per_atom": 77, "magnetic_order": "none"}, "notes_on_the_results": {"notes": ["The plasma frequency is 3.59 eV along c, 3.59 along a and 3.23 along b, with a root mean square of 3.48. On their own k-mesh, these sums have 0.84 states per eV and atom at the Fermi level.", "The resistivity times λ is 16.8 × 10⁻¹⁶ Ω m² along c, 16.9 along a and 20.6 along b, with a harmonic mean of 17.9."]}, "run_times": {"this_property": ["r²SCAN single point with band energies (6 atoms, 288 k-points, bands at 100 k-points): 19 s on 4 vCPUs (AMD EPYC).", "r²SCAN single point with band energies, 6 runs (6 atoms, 288 k-points): from 9 s (bands at 224 k-points) to 38 s (bands at 1,519 k-points) on 16 vCPUs (AMD EPYC), summing to 97 s.", "BoltzTraP2, band interpolation and Boltzmann transport, 4 runs (6 atoms, 7 bands): from 5 s (100 irreducible k-points) to 24 s (1,519 irreducible k-points) on 4 vCPUs (AMD EPYC), summing to 41 s.", "Together these used 30 vCPU-minutes."]}}